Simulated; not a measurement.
{"formula": "MgMnNiRh", "space_group": "F-43m", "property": "orbital make-up of the electronic states", "method": {"name": "r²SCAN, with Löwdin's projections of the states", "program": "our DFT code", "known_error": "In our tests on 61 crystals, our DFT code and VASP agreed within 0.05 eV on a centre and 1 point on a share nine times in ten, but another choice of orbitals often changes a share by 10 to 60% of itself, and typically moves a centre by 0.1 eV, or by 0.3 for an early metal's d and 0.7 for a metal's p."}, "notes": ["Our DFT code projects the states on free atoms' orbitals, made orthogonal by Löwdin's method, and our own script averages over energy, so counts and shares are approximate.", "A shell's centre is the mean energy of the middle 80% of its filled states, over all its element's atoms, and its marks are the means around their 10% and 90% points. Its count includes its share of the bonds, so a formally empty shell has one too.", "Energies are from the Fermi level, and states are counted down to −12 eV. A shell may have gaps between its marks, so its centre is a mean and needn't be a level. Weight in a distant band can pull a mark far out, and the centre too.", "Densities of states are of both spins, and are converged to about 5%, except beside narrow peaks and in dips. Those at the Fermi level are averaged over about 0.1 eV, so beside a steep edge they take in its tail.", "The remaining notes are on the crystal's structure and ground state.", "r²SCAN can give a metal moments that are too large, or that the real one lacks, and can choose the wrong order."], "caution": "Some of these results are doubtful; see the notes after them.", "structure": {"cell": {"a": 6.017}, "sites": [["Mg", "4a", 0, 0, 0], ["Mn", "4b", 0.5, 0.5, 0.5], ["Ni", "4c", 0.25, 0.25, 0.25], ["Rh", "4d", 0.75, 0.75, 0.75]], "relaxed_in": "r²SCAN", "starting_structure": "a calculated one from the Alexandria database"}, "values": {"filled_shells": {"Mn 3d": {"electrons_per_atom": 5.6, "centre_eV": -2.55, "lower_mark_eV": -4.1, "upper_mark_eV": -0.7}, "Ni 3d": {"electrons_per_atom": 8.9, "centre_eV": -1.69, "lower_mark_eV": -3.2, "upper_mark_eV": -0.8}, "Rh 4d": {"electrons_per_atom": 8.7, "centre_eV": -2.33, "lower_mark_eV": -4.0, "upper_mark_eV": -0.7}}, "states_at_the_fermi_level_per_eV_per_atom": 0.38, "mean_states_per_eV_per_atom_in_ranges_from_the_fermi_level": {"−1.5 to 0 eV": 1.55, "−0.3 to 0 eV": 0.47, "0 to 0.3 eV": 0.3, "0 to 1.5 eV": 0.36}, "shares_at_the_fermi_level_percent": {"Mn 3d": 23, "Rh 4d": 20, "Ni 3d": 17, "the rest": 40}, "states_at_the_fermi_level_per_eV_per_atom_of_its_element": {"Mn 3d": 0.35, "Ni 3d": 0.25, "Rh 4d": 0.31}}, "ground_state": {"method": "r²SCAN", "program": "our DFT code", "energy_above_hull_meV_per_atom": 39, "magnetic_order": "ferromagnetic"}, "notes_on_the_results": {"notes": ["Within 1.5 eV of the Fermi level the density of states, per eV and atom and averaged over about 0.1 eV, is highest (3.29) at −1.35 eV. It stays above half of that from −1.63 to −1.07 eV, which reaches beyond those 1.5 eV. Within 1.5 eV of the Fermi level it is lowest (0.22) at +0.55 eV.", "The rest of the states lies in shells that aren't named, such as most elements' outer s, or in no orbital, as between the atoms. At the Fermi level it is so large that the named shells are a poor description. Most metals' empty p shells aren't projected on, so their neighbours' counts and shares take in part of that weight."]}, "run_times": {"this_property": ["Our DFT code, r²SCAN single point with density of states (4 atoms, 10×10×10 k-mesh, 19×19×19 k-mesh for the density of states, spin-polarised): 39 s on 4 vCPUs (Intel Xeon)."]}}